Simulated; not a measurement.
{"formula": "ZnSe", "crystal": "ZnSe", "space_group": "F-43m", "property": "how much a point defect lowers the lattice thermal conductivity", "of": {"defect": "Al on Zn's site", "site": "4a (0, 0, 0)", "charge": 1, "unpaired_electrons": 0, "guest's_distance_from_that_site_in_r²SCAN_Å": 0.0, "masses_amu": {"Al": 27.0, "Zn": 65.4}, "1e20_per_cm3_as_percent_of_the_atoms": 0.23}, "series": ["Defects on Zn's site in ZnSe, at a charge of +1, as scatterers of heat", "Al on Zn's site in ZnSe, at each charge, as a scatterer of heat", "Al on Zn's site in different crystals, at a charge of +1, as a scatterer of heat"], "method": {"programs": "VASP 6.6.1 for the forces, phono3py 4.13 for three-phonon scattering and the Boltzmann equation, FourPhonon 1.3 for four-phonon scattering, and our own scripts for the sum over the three lowest branches, isotope scattering (by Tamura's formula), relaxations, force constants and T-matrix", "steps": ["The defect's spin and starting structure were taken from a separate search of ours in VASP, among several structures. By that search's energies in r²SCAN, set against HSE06's band edges, this is its stable charge for Fermi levels from 0 to 2.4 eV above the valence-band top, in a gap of 2.42 eV.", "It was relaxed in r²SCAN in supercells of 64 and 216 sites, and from r²SCAN's structure in HSE06 and in PBEsol in 64, each at that method's own lattice constants, in a uniform background charge. Since one k-point can distort a defect in the small supercell, r²SCAN relaxed it there with 4 symmetric ones, and the force that one alone then leaves was taken out of the other two methods' relaxations. Its distances and stretching constants are given for the large supercell in r²SCAN, and for the small one in the other two.", "In each of those, force constants were calculated for the guest and its first neighbours, and for any far-moved or spin-bearing atoms and their neighbours, by moves of ±0.02 Å, with symmetry used for equivalent atoms. In r²SCAN's small supercell that was done for the nearest 17 atoms, out to about the second neighbours, and every method takes the outer ones' part from there. HSE06 and PBEsol take the change from the small supercell to the large one from r²SCAN. Further out, to about 11 Å, the change in the force constants comes from the defect's strain and the pure crystal's third-order constants.", "Each phonon's rate of scattering is the T-matrix's, which holds to all orders for one defect in an endless crystal (after Mingo and others, 2010). It's averaged over the defect's orientations, multiplied by the concentration, and added to the phonon's other rates. A rate that is given for a frequency is a weighted mean over the phonons within about 12% of it, each scaled to it as the fourth power (or within about 20% and as the square, for the pure crystal's). So near a sharp resonance it can be far from the rate at that very frequency. Mass and bonds interfere, so their separate parts don't add up to the whole. A resonance here is a frequency at which one scattering channel's phase shift rises through an odd multiple of π/2, where that channel scatters as strongly as it can. It may be sharp or very broad, and is counted only if the shift goes on by at least 0.1π before it falls back. The shifts are found with the crystal's spectrum smoothed over about 0.2% of its highest frequency, so a resonance that needs a sharper feature of that spectrum, such as a flat band's edge, isn't counted. In 200 tests on coarser grids of frequencies and wavevectors, 96% gave the same result within 3%. In the others the lowest resonance moved by up to 60%, or was found on only one grid.", "The pure crystal was relaxed in each method, at 0 K and with no thermal expansion. HSE06's was relaxed in r²SCAN with the hybrid's change in the forces and stress added, as found in a supercell of 64 atoms.", "Its harmonic force constants come from moving each atom by ±0.02 Å, in r²SCAN in a supercell of 216 atoms. HSE06's and PBEsol's are those, plus the method's own difference from r²SCAN in 64 atoms. Each supercell has one k-point, away from Γ, and a cutoff of 420 eV. The dipoles' long-range part has VASP's Born charges in PBEsol, and the electronic permittivity in r²SCAN from our DFT code. It's multiplied by 1.04 in HSE06 and 0.86 in PBEsol, as fitted to their distant force constants.", "Its third- and fourth-order constants were fitted to the forces in small, randomly shaken supercells, in r²SCAN and in PBEsol. HSE06 has no fit of its own. It takes r²SCAN's, with the third order multiplied by 0.97, the ratio of the two methods' cubic forces in one shaken supercell.", "The conductivity is the lattice's alone, with three-phonon, four-phonon and natural isotope scattering, and is a mean over directions unless one is named. Relaxation times were summed over a mesh of 29,791 wavevectors, except in the three lowest branches, which our own script summed over 6,000 distinct ones that crowd towards Γ. There the three- and four-phonon rates are interpolated, with the three-phonon ones near Γ calculated on meshes two and four times as fine. For longer waves than were calculated, both are taken to fall as the square of the frequency. What the full solution of the Boltzmann equation adds to the relaxation times' result was taken from a mesh of 9,261 wavevectors, and the tunnelling between branches was added."], "known_error": "This method missed our pass mark against measurements at 300 K. For 11 impurities that give few free carriers, r²SCAN's added thermal resistivity is typically off by a factor of 1.6, either way, where the mark was 1.5. The worst three are off by 2.5 to 3, and the conductivity itself typically by 22%. Of 21 pairs of their samples that differ clearly, 15 are in the right order. A twelfth impurity gave no result. It's much worse for dopants that give free carriers. For five in Si, 3C-SiC and GaN, the measured added resistivity is typically four times r²SCAN's, and can be far more, probably because the carriers' own scattering is left out. So these values aren't those of a crystal with that many free carriers. The change in the force constants is cut off beyond the nearest atoms, in every method alike. Against r²SCAN's own forces for a frozen sound wave, on ten dopants, that put the bonds' part of the scattering off by about 10% in the middle of the acoustic band, and by a typical factor of 1.5 (2.7 at worst) at the lowest frequencies tested, either way. Against published calculations of 12 defects, r²SCAN's added resistivity is within 40% for nine. For three shallow dopants it's about two to four times smaller than theirs, which we haven't explained."}, "results": {"r²SCAN": {"mean_conductivity_at_300_K_without_free_carriers_W_per_m_K": {"pure": 18.6, "1e17 per cm³": 18.6, "1e18 per cm³": 18.6, "1e19 per cm³": 18.3, "1e20 per cm³": 16.4, "1e21 per cm³": 11.1}, "defects_per_cm3_that_lower_it_by": {"a tenth": 7.6e+19, "half": "over 1e21"}, "with_1e20_defects_per_cm3": {"fall_at_300_K_percent": 12, "added_thermal_resistivity_at_300_K_m_K_per_kW": 7.4, "conductivity_at_300_K_with_part_of_the_scattering_W_per_m_K": {"the change of mass alone": 17.4, "the change of the bonds alone": 17.2}, "other_conductivities_W_per_m_K": {"at 200 K": {"pure": 30.1, "with_defects": 25.1}, "at 400 K": {"pure": 13.2, "with_defects": 12.0}, "at 600 K": {"pure": 8.05, "with_defects": 7.59}, "with boundaries that limit free paths to 20 nm, at 300 K": {"pure": 4.23, "with_defects": 3.78}, "with boundaries that limit free paths to 100 nm, at 300 K": {"pure": 8.59, "with_defects": 7.39}, "with boundaries that limit free paths to 1000 nm, at 300 K": {"pure": 14.4, "with_defects": 12.3}}, "below_which_half_of_the_heat_is_carried_by_relaxation_times_at_300_K": {"frequency_THz": {"pure": 1.4}, "free_path_nm": {"pure": 110}}, "mean_scattering_rates_of_phonons_at_300_K_per_ns": {"0.5 THz": {"by_the_defects": 0.011, "by_their_mass_alone": 0.0061, "by_their_bonds_alone": 0.0053, "in_the_pure_crystal": 4.4}, "1 THz": {"by_the_defects": 0.22, "by_their_mass_alone": 0.12, "by_their_bonds_alone": 0.1, "in_the_pure_crystal": 9.2}, "1.5 THz": {"by_the_defects": 2.1, "by_their_mass_alone": 0.94, "by_their_bonds_alone": 1.4, "in_the_pure_crystal": 32}, "2 THz": {"by_the_defects": 17, "by_their_mass_alone": 6.2, "by_their_bonds_alone": 13, "in_the_pure_crystal": 72}}}, "lowest_resonance": {"frequency_THz": 3.0}, "the_guest's_neighbours": [{"to": "4 Se", "distance_Å": 2.41, "stretching_constant_eV_per_Å2": 5.8}], "Zn's_neighbours_in_the_pure_crystal": [{"to": "4 Se", "distance_Å": 2.45, "stretching_constant_eV_per_Å2": 3.9}], "principal_stiffnesses_against_moving_that_atom_alone_eV_per_Å2": {"Al": [10.4, 10.4, 10.4], "Zn in the pure crystal": [6.2, 6.2, 6.2]}}, "HSE06": {"mean_conductivity_at_300_K_without_free_carriers_W_per_m_K": {"pure": 17.9, "1e17 per cm³": 17.9, "1e18 per cm³": 17.8, "1e19 per cm³": 17.5, "1e20 per cm³": 15.6, "1e21 per cm³": 10.4}, "defects_per_cm3_that_lower_it_by": {"a tenth": 7e+19, "half": "over 1e21"}, "with_1e20_defects_per_cm3": {"fall_at_300_K_percent": 13, "added_thermal_resistivity_at_300_K_m_K_per_kW": 8.3, "conductivity_at_300_K_with_part_of_the_scattering_W_per_m_K": {"the change of mass alone": 16.7, "the change of the bonds alone": 16.4}, "other_conductivities_W_per_m_K": {"at 200 K": {"pure": 29.0, "with_defects": 23.9}, "at 400 K": {"pure": 12.7, "with_defects": 11.5}, "at 600 K": {"pure": 7.69, "with_defects": 7.23}, "with boundaries that limit free paths to 20 nm, at 300 K": {"pure": 4.2, "with_defects": 3.73}, "with boundaries that limit free paths to 100 nm, at 300 K": {"pure": 8.48, "with_defects": 7.23}, "with boundaries that limit free paths to 1000 nm, at 300 K": {"pure": 14.0, "with_defects": 11.9}}, "below_which_half_of_the_heat_is_carried_by_relaxation_times_at_300_K": {"frequency_THz": {"pure": 1.5}, "free_path_nm": {"pure": 100}}, "mean_scattering_rates_of_phonons_at_300_K_per_ns": {"0.5 THz": {"by_the_defects": 0.012, "by_their_mass_alone": 0.0063, "by_their_bonds_alone": 0.0054, "in_the_pure_crystal": 4.5}, "1 THz": {"by_the_defects": 0.23, "by_their_mass_alone": 0.13, "by_their_bonds_alone": 0.11, "in_the_pure_crystal": 9.8}, "1.5 THz": {"by_the_defects": 2.3, "by_their_mass_alone": 0.96, "by_their_bonds_alone": 1.5, "in_the_pure_crystal": 32}, "2 THz": {"by_the_defects": 19, "by_their_mass_alone": 6.2, "by_their_bonds_alone": 15, "in_the_pure_crystal": 69}}}, "lowest_resonance": {"frequency_THz": 3.0}, "the_guest's_neighbours": [{"to": "4 Se", "distance_Å": 2.42, "stretching_constant_eV_per_Å2": 5.7}], "Zn's_neighbours_in_the_pure_crystal": [{"to": "4 Se", "distance_Å": 2.47, "stretching_constant_eV_per_Å2": 3.8}], "principal_stiffnesses_against_moving_that_atom_alone_eV_per_Å2": {"Al": [10.4, 10.4, 10.4], "Zn in the pure crystal": [6.1, 6.1, 6.1]}}, "PBEsol": {"mean_conductivity_at_300_K_without_free_carriers_W_per_m_K": {"pure": 18.7, "1e17 per cm³": 18.7, "1e18 per cm³": 18.7, "1e19 per cm³": 18.4, "1e20 per cm³": 17.0, "1e21 per cm³": 12.0}, "defects_per_cm3_that_lower_it_by": {"a tenth": 1.1e+20, "half": "over 1e21"}, "with_1e20_defects_per_cm3": {"fall_at_300_K_percent": 9.2, "added_thermal_resistivity_at_300_K_m_K_per_kW": 5.4, "conductivity_at_300_K_with_part_of_the_scattering_W_per_m_K": {"the change of mass alone": 17.7, "the change of the bonds alone": 17.7}, "other_conductivities_W_per_m_K": {"at 200 K": {"pure": 30.5, "with_defects": 26.5}, "at 400 K": {"pure": 13.2, "with_defects": 12.3}, "at 600 K": {"pure": 7.96, "with_defects": 7.63}, "with boundaries that limit free paths to 20 nm, at 300 K": {"pure": 3.87, "with_defects": 3.53}, "with boundaries that limit free paths to 100 nm, at 300 K": {"pure": 7.84, "with_defects": 6.98}, "with boundaries that limit free paths to 1000 nm, at 300 K": {"pure": 13.8, "with_defects": 12.3}}, "below_which_half_of_the_heat_is_carried_by_relaxation_times_at_300_K": {"frequency_THz": {"pure": 1.2}, "free_path_nm": {"pure": 190}}, "mean_scattering_rates_of_phonons_at_300_K_per_ns": {"0.5 THz": {"by_the_defects": 0.012, "by_their_mass_alone": 0.0068, "by_their_bonds_alone": 0.0052, "in_the_pure_crystal": 3.9}, "1 THz": {"by_the_defects": 0.23, "by_their_mass_alone": 0.14, "by_their_bonds_alone": 0.099, "in_the_pure_crystal": 8.0}, "1.5 THz": {"by_the_defects": 3.0, "by_their_mass_alone": 1.3, "by_their_bonds_alone": 2.0, "in_the_pure_crystal": 42}, "2 THz": {"by_the_defects": 26, "by_their_mass_alone": 9.1, "by_their_bonds_alone": 21, "in_the_pure_crystal": 100}}}, "lowest_resonance": {"frequency_THz": 2.8}, "the_guest's_neighbours": [{"to": "4 Se", "distance_Å": 2.42, "stretching_constant_eV_per_Å2": 5.7}], "Zn's_neighbours_in_the_pure_crystal": [{"to": "4 Se", "distance_Å": 2.44, "stretching_constant_eV_per_Å2": 4.1}], "principal_stiffnesses_against_moving_that_atom_alone_eV_per_Å2": {"Al": [10.0, 10.0, 10.0], "Zn in the pure crystal": [6.3, 6.3, 6.3]}}}, "agreement": "At 300 K, 1e20 of these defects per cm³ lower the mean conductivity by 12% in r²SCAN, 13% in HSE06 and 9.2% in PBEsol. So the methods roughly agree on the added resistivity, whose largest value is 1.53 times the smallest. Beside that of the Zn that it replaces, the guest's mean stiffness is 67% higher in r²SCAN, 70% higher in HSE06 and 57% higher in PBEsol. In every method the changes of mass and of the bonds scatter about equally. The lowest resonance is at 3.0 THz in r²SCAN, 3.0 THz in HSE06 and 2.8 THz in PBEsol.", "structure": {"host": {"cell_in_Å": {"r²SCAN": {"a": 5.667}, "HSE06": {"a": 5.701}, "PBEsol": {"a": 5.64}}, "sites_in_r²SCAN": [["Zn", "4a", 0.0, 0.0, 0.0], ["Se", "4c", 0.25, 0.25, 0.25]], "starting_structure": "a measured one from the Crystallography Open Database"}, "the_guest's_place_in_r²SCAN_as_fractions_of_the_cell": [0.0, 0.0, 0.0], "nearby_atoms_in_r²SCAN_in_Å_from_the_guest_with_x_along_a_and_y_in_the_plane_of_a_and_b": [["Al", 0.0, 0.0, 0.0], ["Se", 1.39, 1.39, 1.39], ["Se", -1.39, -1.39, 1.39], ["Se", -1.39, 1.39, -1.39], ["Se", 1.39, -1.39, -1.39], ["Zn", 2.85, 2.85, -0.04], ["Zn", -2.86, -2.86, -0.04], ["Zn", -2.86, -0.04, -2.85], ["Zn", 0.04, 2.85, -2.85], ["Zn", 2.85, -0.04, 2.86], ["Zn", 0.04, -2.86, 2.86], ["Zn", 2.85, -2.86, 0.04], ["Zn", -0.04, -2.86, -2.85], ["Zn", 2.85, 0.04, -2.85], ["Zn", -2.86, 2.85, 0.04], ["Zn", -2.86, 0.04, 2.86], ["Zn", -0.04, 2.85, 2.86]]}, "notes": {"on all the methods": ["These values are for this defect alone, spread at random, with no clusters or precipitates. The higher concentrations may be far more than the crystal can dissolve.", "A charged defect comes with free carriers or with other defects that balance its charge, and their own scattering is left out, as is any heat that carriers conduct. For a shallow dopant, the free carriers can scatter more than the dopant does.", "The charge's pull on the ions is included only within the supercell. In 16 tests in r²SCAN, carrying it on to 11 Å by Coulomb's law typically raised the added resistivity by about 10% (from −4 to +21%), so it's probably a little low here, unless other charges screen that pull. The rates at the lowest frequencies typically rose by half, and at most nearly threefold, while some others fell. In 56 more tests it moved the lowest resonance by over 10% in about a tenth, and at most by a factor of two.", "Spin–orbit coupling is left out.", "In r²SCAN, the added resistivity at 1e20 per cm³ changes by 1.6% without the finest mesh of wavevectors, by relaxation times, and by 0.82% if the second neighbours' own force constants come from the strain alone.", "The pure crystal's own force constants and scattering rates were calculated once beforehand, in 722 core-hours, which the runs below leave out.", "VASP prints its BRMIX warning once in a charged cell's first, rough run, since that starts from neutral atoms' density. That one is harmless."]}, "run_times": ["r²SCAN relaxation in VASP, 2 runs (64 to 216 atoms): 1,067 to 4,875 s each on 32 vCPUs (AMD EPYC, Intel Xeon).", "r²SCAN relaxation in VASP (64 atoms): 308 s on 16 vCPUs (Intel Xeon).", "r²SCAN force constants in VASP, 2 runs (64 atoms): 1,109 to 1,972 s each on 16 vCPUs (AMD EPYC, Intel Xeon).", "the change in the force constants, and the supercell's stability, 8 runs: 1 to 3 s each on 4 vCPUs (AMD EPYC, Intel Xeon).", "r²SCAN force constants in VASP, 2 runs (216 atoms): 5,874 to 10,824 s each on 32 vCPUs (AMD EPYC).", "the T-matrix, and the Boltzmann equation in phono3py, 3 runs: 312 to 380 s each on 16 vCPUs (AMD EPYC, Intel Xeon).", "the scattering's phase shifts, for any resonances, 3 runs: 82 to 99 s each on 16 vCPUs (AMD EPYC).", "HSE06 relaxation in VASP (64 atoms): 815 s on 32 vCPUs (Intel Xeon).", "HSE06 force constants in VASP, 2 runs (64 atoms): 1,551 to 1,566 s each on 32 vCPUs (AMD EPYC, Intel Xeon).", "PBEsol relaxation in VASP (64 atoms): 249 s on 16 vCPUs (AMD EPYC).", "PBEsol force constants in VASP (64 atoms): 851 s on 16 vCPUs (AMD EPYC)."]}